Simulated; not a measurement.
{"formula": "ZrNbMn2", "space_group": "I4/mmm", "property": "magnetic ground state among collinear orders", "method": {"name": "r²SCAN", "program": "dft", "known_error": "On metals of V to Ni other than oxides and halides in our tests, it told rightly whether a magnet has a net moment or is an antiferromagnet in 82 of 96, made strong magnets' net moments 14% too large on average, and gave moments to 13 of 22 that have no magnetic order. Its competing phases and elements may have used any of our builds. Put on one zero, their energies agreed within 0.13 meV per atom in nine of ten, but about one magnetic run in fifty ended in another state."}, "notes": ["The moments are spins alone, and a site's is that within a sphere whose radius is about 0.4 of its atom's shortest bond.", "Plain r²SCAN's moments in the antiferromagnetic metals that we tested were about right where the measured ones are large, but 1 to 2 μB too high where those are about 2 μB or less. Plain r²SCAN also gives moments, small or large, to many metals that have no magnetic order.", "r²SCAN's large moments on Mn made several metals' volumes over 5% too large in our tests."], "caution": "Some of these results are doubtful; see the notes after them.", "values": {"magnetic_order": "antiferromagnetic", "kind_of_order_is_decided_in_this_method": true, "net_moment_μB_per_formula_unit": 0.0, "site_moments_μB": {"Mn": [3.56, -3.56]}, "list_of_orders": [{"order": "the ground state's order (spins opposed in none of the Mn–Mn pairs at 2.96 Å and all at 3.96 Å)", "energy_meV_per_magnetic_atom": -229}, {"order": "spins opposed in half of the Mn–Mn pairs at 2.96 Å and none at 3.96 Å", "energy_meV_per_magnetic_atom": -4.9}, {"order": "parallel spins on Mn with Nb opposed", "energy_meV_per_magnetic_atom": 0}, {"order": "spins opposed in half of the Mn–Mn pairs at 2.96 Å and half at 3.96 Å", "energy_meV_per_magnetic_atom": 52}, {"order": "spins opposed in all of the Mn–Mn pairs at 2.96 Å and all at 3.96 Å", "energy_meV_per_magnetic_atom": 56}]}, "structure": {"cell": {"a": 4.189, "c": 7.916}, "sites": [["Zr", "2a", 0, 0, 0], ["Nb", "2b", 0, 0, 0.5], ["Mn", "4d", 0, 0.5, 0.25]], "relaxed_in": "r²SCAN", "starting_structure": "a calculated one from the Alexandria database"}, "ground_state": {"method": "r²SCAN", "program": "dft", "energy_above_hull_meV_per_atom": 127}, "notes_on_the_results": {"notes": ["By their coarse meshes of k-points, the list's energies can be several meV off.", "The crystal's relaxation began in space group Fm-3m with 4 atoms in the primitive cell, and didn't keep that symmetry.", "Spins are parallel out to 2.96 Å, and opposed in all of the Mn–Mn pairs at 3.96 Å and in none at 4.19 Å. The spins form alternating (001) layers, 4.0 Å apart. In the usual cubic axes of the undistorted crystal, they are (100) layers.", "This is the lowest state found from 27 collinear starts. The list's distances and energies, per Mn, are from rougher runs with fewer k-points, on one structure close to the final one. With the two compared states relaxed and with the full k-points, this state lies 189 meV per Mn below the state that parallel spins led to. Some spins of a parallel start turned over by themselves, so there is no relaxed parallel state to compare with. The list leaves out further states, from +92 up."]}}